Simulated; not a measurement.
{"formula": "SrCa2LaS4", "space_group": "P2/m", "property": "optical response and colour of a metal", "method": {"name": "r²SCAN", "program": "dft", "known_error": "In our tests on 21 metals, its reflectance near 633 nm missed the measured one by 4 percentage points in the median, but by 19 to 28 in copper, TiN and AuAl₂, and in an earlier test by 38 in VN."}, "notes": ["The spectrum is that of independent particles, without local fields or spin–orbit coupling. The free electrons' damping isn't calculated, but taken as 0.1 eV. The transitions between bands are smeared by 0.1 eV, and their lifetimes, which would smooth peaks and dips, are left out.", "A reflectance is a flat surface's at normal incidence, and the colour is that of its mirror reflection in daylight. They and ε are means over polarisations. The film is free-standing and has that mean ε, and the sunlight is AM1.5G. The sphere is far smaller than the wavelength, and a value for a range is a mean over photon energy.", "r²SCAN misplaces the f levels of La, so the transitions from or to them are unreliable.", "The lowest plasmon is taken as the first energy at which ε₁ rises through zero with an ε₂ under 2, or under 5 if that zero is sharp. The strongest peak of energy loss can lie far higher."], "values": {"unscreened_plasma_energy_of_free_electrons_eV": 3.22, "least_unscreened_plasma_energy_over_polarisations_eV": 3.0, "polarisation_of_plasmon_and_onset": "in the direction in which the crystal conducts best", "lowest_plasmon_eV": 1.39, "interband_onset_eV": 1.58, "width_of_clear_window_above_plasmon_eV": 0.19, "reflectance_percent": {"450 nm": 11, "550 nm": 7, "633 nm": 6, "650 nm": 7}, "permittivity_at_633_nm": {"ε1": 2.0, "ε2": 1.0}, "interband_ε2": {"0.5 eV": 0.06, "0.75 eV": 0.22, "1 eV": 1.3, "1.25 eV": 0.67, "1.5 eV": 0.61, "2 eV": 0.79, "3 eV": 0.24, "5 eV": 4.4}, "colour_CIELAB": {"L*": 33, "a*": 0, "b*": -12, "C*": 12}, "sunlight_absorbed_by_an_opaque_piece_percent": 71, "daylight_through_a_10_nm_film_percent": 93, "width_of_hyperbolic_range_eV": 0.0, "absorption_of_a_small_sphere_in_water_um2_per_um3": {"400 to 700 nm": 3.4, "700 to 1350 nm": 24}, "mean_interband_ε2_from_800_to_2500_nm": 0.63}, "structure": {"cell": {"a": 7.129, "b": 4.109, "c": 7.151, "beta": 109.46}, "sites": [["Sr", "1a", 0, 0, 0], ["Ca", "1e", 0.5, 0.5, 0], ["Ca", "1g", 0.5, 0, 0.5], ["La", "1f", 0, 0.5, 0.5], ["S", "2m", 0.2608, 0, 0.7515], ["S", "2n", 0.2613, 0.5, 0.2576]], "relaxed_in": "r²SCAN", "starting_structure": "a calculated one from the Alexandria database"}, "ground_state": {"method": "r²SCAN", "program": "dft", "energy_above_hull_meV_per_atom": 52, "magnetic_order": "none"}, "notes_on_the_results": {"notes": ["The free electrons' plasma energy is 3.22 eV (3.4 along b, 3.3 at 52° from c and 3.0 at 33° from a). The plasmon is given for light polarised in the direction in which the crystal conducts best. With the transitions between bands, the lowest plasmon lies at 1.39 eV, where that polarisation's ε₁ rises through zero and ε₂, with the free electrons' part, is 0.67.", "Up to 8 eV, the mean ε₂ of the transitions between bands has local peaks of 1.3 at 1.0 eV, 1.2 at 1.8 eV and 7.7 at 6.9 eV. For light polarised in the direction in which the crystal conducts best, the ε₂ of the transitions between bands first reaches 1 at 1.58 eV. It stays under 1 from the plasmon up to 1.58 eV, which is a clear window of 0.19 eV.", "At 633 nm, depending on the polarisation, the reflectance runs from 5 to 9%, a contrast of 4 points.", "Between 0.5 and 5 eV, a small sphere of it in water absorbs with its most prominent peak at 1.13 eV, where its cross-section for each volume is 80 μm² per μm³ and ε is −3.4 + 0.95i for the polarisation that absorbs most. The sphere's plasmon needs ε₁ near −3.5 and a small ε₂.", "From 7.08 eV to 7.40 eV, ε₁ is negative for one polarisation and positive for another, and that is the widest of several such stretches. But to count as hyperbolic it has to be larger in size than ε₂ in both, and no such range is 0.05 eV wide. Within that stretch it comes nearest at 7.28 eV, where ε is −0.29 + 5.6i at 34° from a and 1.4 + 7.6i at 53° from c."]}, "run_times": {"this_property": ["r²SCAN single point with independent-particle optics (8 atoms, 324 k-points, 117 bands, k·p interpolation between the k-points): 2.0 min on 4 vCPUs (AMD EPYC)."]}}